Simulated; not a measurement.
{"formula": "Dy3CoGaSe7", "space_group": "P6_3", "property": "relaxed structure and formation energy", "method": {"name": "r²SCAN", "program": "our DFT code", "known_error": "On compounds of trivalent lanthanides with 4f in the core in our tests, it missed measured volumes by 1.5% and five formation enthalpies by 0.1 eV per atom on average. Its competing phases and elements may have used any of our builds. Put on one zero, their energies agreed within 0.13 meV per atom in nine of ten, but about one magnetic run in fifty ended in another state."}, "notes": ["A learned potential took the relaxation's first steps, and DFT finished it. No distortion of lower symmetry was looked for, except any that an order of spins or orbitals brings, so the crystal may be unstable against one.", "The hull is built from a list of measured and predicted phases of these elements, in the same method. Most of those were relaxed by a learned potential and then loosely by DFT, which in a few left the potential's cell as it was.", "A label such as Se1 counts that element's sites, in the structure's order.", "Our list of phases has no other structure of this formula, so none was compared.", "Dy is calculated as trivalent, with its 4f electrons held in the core, so their moment and levels are left out. Its PAW file is pslibrary's, regenerated with an added f projector that was set by agreement with VASP.", "Holding 4f in the core leaves false steps in formation energy from one lanthanide to the next. The energy above the hull mostly cancels these steps. A frozen 4f shell overstates the lanthanides' contraction. In our r²SCAN tests against measured cells, insulators' volumes were typically 2% too large with Pr or Nd and 1 to 2% too small with Dy to Tm, against 0.5% too large with Y, La or Lu.", "Its gap is called direct or indirect in the zone of the magnetic cell, which is twice as large as the crystal's primitive cell and folds its bands.", "r²SCAN can choose the wrong magnetic order, or give one to a crystal that really has none."], "caution": "Some of these results are doubtful; see the notes after them.", "structure": {"cell": {"a": 10.004, "c": 6.445}, "sites": [["Dy", "6c", 0.1577, 0.3764, 0], ["Co", "2a", 0, 0, 0.331], ["Ga", "2b", "1/3", "2/3", 0.4226], ["Se", "2b", "1/3", "2/3", 0.7919], ["Se", "6c", 0.085, 0.5651, 0.2653], ["Se", "6c", 0.1053, 0.2383, 0.5927]], "relaxed_in": "r²SCAN", "before_relaxation": {"source": "a calculated one from the Materials Project", "space_group": "P6_3", "cell": {"a": 9.981, "c": 6.449}, "sites": [["Dy", "6c", 0.1583, 0.3728, 0], ["Co", "2a", 0, 0, 0.3314], ["Ga", "2b", "1/3", "2/3", 0.4243], ["Se", "2b", "1/3", "2/3", 0.7962], ["Se", "6c", 0.0812, 0.5622, 0.268], ["Se", "6c", 0.0996, 0.2282, 0.5875]]}}, "values": {"formation_energy_eV_per_atom": -1.536, "energy_above_hull_meV_per_atom": 42, "band_gap_eV": 0.89, "gap_is_direct": false, "least_direct_gap_eV": 0.93, "density_g_per_cm3": 6.95, "volume_Å3_per_atom": 23.27, "magnetic_order_without_4f_moments": "antiferromagnetic", "kind_of_order_is_decided_in_this_method": true, "net_moment_without_4f_moments_μB_per_formula_unit": 0.0, "dimensions_of_bonding": 3, "is_polar": true, "nearest_neighbours_Å": {"Ga–Se": 2.38, "Co–Se": 2.58, "Dy–Se": 2.87}, "neighbours": {"Dy": "7 Se at 2.87 to 3.15 Å [2 more Se at 3.97 to 4.01 Å]", "Co": "6 Se (3 at 2.58 and 3 at 2.67 Å) [CoSe₆ octahedron, angles 84 to 94°]", "Ga": "4 Se (1 at 2.38 and 3 at 2.39 Å) [GaSe₄ tetrahedron, angles 103 to 115°]", "Se1": "1 Ga at 2.38 Å and 3 Dy at 2.87 Å", "Se2": "1 Ga at 2.39 Å and 3 Dy (1 at 2.90, 1 at 2.95 and 1 at 3.15 Å)", "Se3": "2 Co at 2.58 and 2.67 Å and 3 Dy (1 at 2.88, 1 at 2.89 and 1 at 2.98 Å)"}, "shortest_distances_of_other_pairs_Å": {"Co–Co": 3.22, "Dy–Co": 3.45, "Dy–Ga": 3.72}, "lowest_mixture_of_other_formulas": [{"formula": "Dy2Se3", "space_group": "Fddd", "share_of_atoms": 0.625, "formation_energy_eV_per_atom": -2.2, "structure_is_by_analogy": true}, {"formula": "CoGa2Se4", "space_group": "I-4", "share_of_atoms": 0.292, "formation_energy_eV_per_atom": -0.609, "structure_is_by_analogy": true}, {"formula": "CoSe", "space_group": "F-43m", "share_of_atoms": 0.083, "formation_energy_eV_per_atom": -0.304, "structure_is_by_analogy": true}], "energy_above_that_mixture_meV_per_atom": 42}, "notes_on_the_results": {"notes": ["Through its 7 Se, Dy shares a face with 1 Co, edges with 4 Dy, 1 Co and 1 Ga, and corners with 6 Dy, 1 Co and 2 Ga. Through its 6 Se, Co shares faces with 3 Dy and 2 Co, edges with 3 Dy, and corners with 3 Dy. Through its 4 Se, Ga shares edges with 3 Dy, and corners with 6 Dy.", "The formation energy is relative to hcp Dy (taken without spin, though weak 5d moments would lower that metal by about 20 meV per atom in r²SCAN with 4f frozen), ferromagnetic fcc Co (lower in r²SCAN than its usual form), α-Ga and trigonal Se.", "The relaxed crystal is itself among the listed phases, one from the Materials Project, and the Materials Project or the COD lists a sample in its space group.", "In its magnetic order, a distortion shifts atoms by up to 0.06 Å, which is averaged out in the structure that is given. Before that averaging, Co has 6 Se at 2.57 to 2.70 Å.", "Without a U, the gap in r²SCAN of a compound with moments on an open d shell can be several times too narrow."]}, "run_times": {"relaxation_and_ground_state": ["The learned potential PET-OMat, first guess at the structure, which DFT may not use (24 atoms): 9 s on 4 vCPUs (AMD EPYC).", "Our DFT code, r²SCAN single point (24 atoms, 36 k-points, spin-polarised): 82 s on 4 vCPUs (AMD EPYC).", "Our DFT code, r²SCAN single point, 21 runs: from 13 s (24 atoms, 96 k-points, light settings) to 5.1 min (48 atoms, 48 k-points, spin-polarised, light settings) on 16 vCPUs (AMD EPYC), summing to 42 min.", "Our DFT code, r²SCAN relaxation, 6 runs (spin-polarised): from 55 s (24 atoms, 45 k-points, 6 steps) to 4.9 min (48 atoms, 24 k-points, 6 steps) on 16 vCPUs (AMD EPYC), summing to 16 min.", "Our DFT code, r²SCAN single point, 2 runs (24 atoms, 96 k-points, spin-polarised, light settings): 66 to 71 s each on 16 vCPUs (AMD EPYC).", "Our DFT code, r²SCAN single point with band energies, 2 runs (48 atoms, 48 k-points, spin-polarised): 5.1 min (bands at 42 k-points) and 5.2 min (bands at 55 k-points) on 16 vCPUs (AMD EPYC).", "Together these used 19 vCPU-hours."]}}